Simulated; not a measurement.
{"material": "amorphous SiO₂/largely crystalline HfO₂ with an oxide layer of 75% V and 25% Tc", "family": "dipole layers between amorphous silica and largely crystalline hafnia", "design": {"dopant": "Tc", "codopant": "V", "share": 75}, "added_cations_1e14_per_cm2": {"Tc": 1.81, "V": 5.44}, "method": "Learned potentials made this structure. NEP89 quenched the two films, and PET-MAD relaxed them, and then, with every mass set to 25 u, melted the middle of the stack at 5000 K, held it at 3200 K for 4.5 ps, cooled it to 1400 K in 9 ps and then to 100 K, and relaxed it. r²SCAN at 500 eV (PAW, Γ point, dipole correction) then relaxed it for up to 12 steps, towards 0.12 eV/Å. Atoms tagged 0 stayed where the potentials put them, and those tagged 2 moved as one body. The undoped stacks' and crystalline oxides' values were calculated beforehand in the DFT code, with the same PAW files. A threshold shift is the vacuum step of a blank, which is the same stack with a layer of HfO₂, less this stack's. In trials with Tc alone, no chain of bonds joined the silica to the hafnia in 8 of 11 cells. The shift of such a cell is that of two separate faces with the oxide between them, and not of a bonded gate stack.", "check_against_measurements": "This method missed its check: for six elements, differences between mean shifts were 0.32 V off, where 0.25 was allowed and predicting no change gives 0.44. That supports a large change's direction, and not its size. The other quantities are unchecked. No measured shift was compared for Tc. No measured shift was compared for V.", "limits": "There is no silicon channel, gate metal or fixed charge, and the layer was put at the interface by hand. The potentials have no explicit long-range electrostatics. PET-MAD's energies favour large dipoles more than r²SCAN's do, so it probably exaggerates differences between layers. The slab's free faces can set its gap. The melt's height is fixed by an assumed volume for each oxide, which the added thickness mostly repeats.", "note": "This is one small glass. Its step scatters from glass to glass by 0.6 to 1.2 V, depending on the layer, so only the mean of many is a prediction. A state's shares are as the DFT code divides it among the atoms, and another division would give other shares.", "zero_of_the_shifts": "The blank only adds HfO₂ to HfO₂, which should shift nothing, yet its vacuum step lies 0.26 ± 0.05 V from that of the stack with no layer, for an unknown cause. So the zero of these shifts is unsure by about that much, and those from the blank were mostly more negative than the measured ones. This layer's mean shift is negative from the blank and positive from the stack with no layer, so the calculation doesn't show which way it moves a threshold.", "r2SCAN": {"vacuum_step_hafnia_less_silica_eV": -1.964, "slab_gap_eV": 2.282, "highest_filled_state_shares": {"O": 0.93, "Si": 0.0, "Hf": 0.06, "V": 0.01, "Tc": 0.0}, "lowest_empty_state_shares": {"O": 0.24, "Si": 0.0, "Hf": 0.02, "V": 0.71, "Tc": 0.03}, "threshold_shift_V": 0.106, "largest_force_left_eV_per_angstrom": 0.111, "dopants": {"Tc": {"effective_coordination_number": 3.93, "oxygen_bond_angstrom": 1.712, "share_of_its_oxygens_on_Si": 0.0, "share_of_its_oxygens_on_Hf": 0.5}, "V": {"effective_coordination_number": 3.74, "oxygen_bond_angstrom": 1.715, "share_of_its_oxygens_on_Si": 0.1, "share_of_its_oxygens_on_Hf": 0.5}}, "Si_O_Si_bridges": 47, "oxygens_on_one_Si": 2, "O_O_bonds": 0}, "structure_from_the_learned_potentials": {"cell_angstrom": [10.5, 10.5, 31.0], "elements": "O O Si O Si O O O O O Si Si O O O O O O O Si O O Si O O O O O Si O O O O Si O Si O Si O O Si O O O Si O O O Si O Si Si Si Si Si O O O O O O O O O Si Si Si Si O Si O Si Hf O O O Hf Hf O O O O O O Hf Hf O O O O O O O O O O O O O O O Hf Hf O O Hf Hf O O Hf Hf O O O Hf O O Hf Hf Hf O Hf O O O O O Hf O O Hf Hf O Hf O O O O Hf Hf O O Hf Hf O O O O O O O V V O V V O O Tc O V O O O O V O O O O Tc O O O", "tags": "000100110111100000111011001101010000010101100100101111111100111110000000112212212121222121111221222222112111122221221122112121122211211112121112111111111111111111111111111111", "positions_angstrom": [[3.497, 2.172, 6.425], [4.709, 10.22, 8.752], [0.591, 2.062, 8.787], [7.488, 2.59, 9.436], [2.102, 1.363, 6.435], [1.678, 7.81, 5.327], [0.635, 2.13, 10.398], [3.26, 3.564, 11.257], [9.574, 1.588, 8.443], [8.595, 0.44, 10.624], [7.032, 4.049, 9.878], [9.536, 5.221, 11.521], [5.812, 3.958, 10.919], [1.025, 2.388, 5.769], [9.637, 4.157, 6.518], [4.038, 8.484, 5.979], [7.383, 0.137, 8.394], [5.687, 0.768, 6.585], [4.855, 8.347, 10.767], [4.451, 4.616, 11.426], [10.364, 6.0, 10.349], [10.448, 8.305, 9.06], [4.61, 1.004, 9.718], [8.217, 4.708, 10.729], [1.365, 6.654, 7.707], [8.922, 6.267, 8.138], [8.312, 7.678, 10.392], [2.35, 7.847, 9.977], [2.509, 8.99, 6.085], [8.747, 9.234, 12.558], [2.26, 10.498, 5.56], [3.262, 1.079, 10.613], [4.19, 7.248, 8.356], [8.236, 1.189, 9.262], [9.948, 6.637, 5.792], [6.011, 10.142, 7.726], [7.526, 5.428, 6.098], [3.892, 7.36, 9.931], [5.747, 3.474, 6.5], [5.314, 9.84, 12.905], [4.978, 2.168, 7.039], [9.063, 6.427, 12.552], [10.297, 3.929, 12.157], [4.911, 2.234, 8.682], [9.001, 5.64, 6.646], [3.508, 6.284, 15.54], [5.216, 6.1, 6.46], [1.629, 1.094, 7.983], [0.346, 2.39, 11.981], [0.963, 3.523, 8.147], [5.264, 8.349, 12.339], [9.483, 7.052, 9.445], [5.734, 0.812, 12.415], [3.185, 2.091, 11.911], [8.239, 7.757, 12.031], [4.055, 5.904, 10.573], [6.689, 7.602, 12.503], [1.779, 2.064, 12.697], [6.573, 4.87, 8.552], [2.074, 9.091, 7.638], [7.271, 1.012, 12.892], [5.813, 0.898, 10.793], [9.845, 1.308, 12.661], [1.244, 5.551, 18.102], [8.619, 0.342, 12.228], [6.244, 4.941, 6.945], [4.938, 7.596, 6.987], [1.471, 7.997, 8.633], [6.199, 8.6, 7.26], [1.042, 6.544, 6.108], [1.518, 5.007, 5.825], [0.704, 3.779, 6.544], [9.944, 8.761, 21.481], [2.441, 4.43, 20.087], [6.356, 6.459, 23.858], [9.856, 3.936, 23.668], [8.044, 0.951, 20.431], [8.105, 5.343, 24.15], [8.101, 9.222, 25.604], [7.972, 10.272, 22.047], [6.356, 3.934, 23.666], [8.12, 5.064, 22.027], [2.855, 6.458, 23.859], [1.204, 7.684, 21.693], [4.605, 5.344, 24.15], [1.104, 0.096, 24.136], [8.108, 6.784, 25.67], [9.624, 10.152, 20.066], [9.854, 1.215, 23.85], [0.188, 3.909, 16.206], [4.922, 1.961, 15.755], [6.935, 4.621, 19.911], [4.661, 2.62, 21.593], [4.603, 9.223, 25.608], [4.605, 6.783, 25.673], [9.989, 7.35, 19.956], [6.352, 9.187, 23.654], [4.603, 3.97, 25.619], [9.855, 6.461, 23.848], [4.603, 1.528, 25.664], [9.856, 9.19, 23.652], [6.356, 7.933, 25.24], [6.442, 3.605, 21.613], [4.697, 10.401, 21.999], [2.855, 9.184, 23.654], [8.304, 6.202, 20.211], [9.764, 3.576, 21.588], [0.887, 2.383, 21.788], [1.434, 10.278, 18.624], [1.104, 5.344, 24.149], [9.856, 7.931, 25.235], [1.106, 3.97, 25.621], [1.104, 1.527, 25.667], [4.39, 2.754, 18.533], [2.855, 7.933, 25.241], [2.854, 1.21, 23.848], [8.063, 7.754, 21.558], [4.633, 1.019, 20.154], [9.855, 2.677, 25.248], [6.355, 2.676, 25.246], [2.739, 1.556, 20.352], [0.774, 0.993, 20.147], [8.104, 3.969, 25.622], [2.513, 0.918, 16.316], [2.853, 3.934, 23.665], [6.791, 6.54, 15.632], [2.02, 5.849, 13.279], [4.603, 0.094, 24.134], [1.1, 6.782, 25.67], [6.354, 1.211, 23.852], [5.193, 9.045, 18.331], [2.684, 3.29, 21.583], [8.104, 1.528, 25.668], [2.966, 8.789, 21.547], [3.854, 9.501, 19.858], [6.006, 7.434, 19.893], [1.004, 4.98, 22.079], [1.104, 9.222, 25.607], [1.131, 6.023, 20.338], [8.105, 0.097, 24.135], [8.146, 6.233, 18.084], [4.599, 4.972, 13.017], [6.311, 8.867, 21.57], [2.855, 2.676, 25.244], [2.878, 3.573, 16.675], [4.606, 8.927, 16.184], [1.15, 10.196, 21.785], [4.767, 5.312, 19.052], [7.06, 8.706, 17.409], [1.844, 8.598, 16.299], [10.353, 0.103, 16.474], [4.635, 6.311, 20.44], [3.491, 6.116, 13.772], [4.664, 7.754, 21.992], [5.812, 3.798, 18.669], [3.92, 1.791, 16.937], [8.027, 2.415, 21.928], [9.86, 4.874, 20.069], [1.339, 3.942, 17.418], [3.054, 6.977, 20.313], [3.395, 7.814, 16.421], [4.503, 1.801, 12.842], [4.049, 7.661, 13.161], [9.262, 7.664, 15.927], [1.014, 2.607, 18.448], [1.322, 10.228, 16.928], [4.847, 5.203, 21.807], [6.454, 2.206, 19.826], [3.775, 7.545, 18.022], [4.689, 0.46, 17.993], [7.839, 7.278, 16.713], [9.588, 2.163, 20.005], [6.436, 10.09, 19.869], [6.478, 3.909, 17.26]]}, "structure_after_r2SCAN": {"cell_angstrom": [10.5, 10.5, 31.0], "elements": "O O Si O Si O O O O O Si Si O O O O O O O Si O O Si O O O O O Si O O O O Si O Si O Si O O Si O O O Si O O O Si O Si Si Si Si Si O O O O O O O O O Si Si Si Si O Si O Si Hf O O O Hf Hf O O O O O O Hf Hf O O O O O O O O O O O O O O O Hf Hf O O Hf Hf O O Hf Hf O O O Hf O O Hf Hf Hf O Hf O O O O O Hf O O Hf Hf O Hf O O O O Hf Hf O O Hf Hf O O O O O O O V V O V V O O Tc O V O O O O V O O O O Tc O O O", "tags": "000100110111100000111011001101010000010101100100101111111100111110000000112212212121222121111221222222112111122221221122112121122211211112121112111111111111111111111111111111", "positions_angstrom": [[3.497, 2.172, 6.425], [4.709, 10.22, 8.752], [0.591, 2.062, 8.787], [7.49, 2.587, 9.455], [2.102, 1.363, 6.435], [1.678, 7.81, 5.327], [0.644, 2.133, 10.399], [3.249, 3.604, 11.347], [9.574, 1.588, 8.443], [8.598, 0.436, 10.622], [7.024, 4.048, 9.878], [9.532, 5.219, 11.515], [5.791, 3.94, 10.903], [1.025, 2.388, 5.769], [9.637, 4.157, 6.518], [4.038, 8.484, 5.979], [7.383, 0.137, 8.394], [5.687, 0.768, 6.585], [4.807, 8.342, 10.828], [4.464, 4.634, 11.451], [10.356, 5.99, 10.339], [10.448, 8.305, 9.06], [4.616, 1.007, 9.718], [8.197, 4.714, 10.746], [1.365, 6.654, 7.707], [8.922, 6.267, 8.138], [8.314, 7.678, 10.386], [2.344, 7.839, 9.978], [2.509, 8.99, 6.085], [8.77, 9.237, 12.551], [2.26, 10.498, 5.56], [3.277, 1.122, 10.62], [4.19, 7.248, 8.356], [8.236, 1.189, 9.262], [9.948, 6.637, 5.792], [6.011, 10.142, 7.726], [7.526, 5.428, 6.098], [3.886, 7.358, 9.935], [5.747, 3.474, 6.5], [5.321, 9.844, 12.925], [4.978, 2.168, 7.039], [9.08, 6.436, 12.544], [10.306, 3.932, 12.15], [4.911, 2.234, 8.682], [9.001, 5.64, 6.646], [3.875, 6.051, 15.744], [5.216, 6.1, 6.46], [1.629, 1.094, 7.983], [0.358, 2.391, 11.979], [0.963, 3.523, 8.147], [5.273, 8.343, 12.383], [9.485, 7.052, 9.437], [5.745, 0.808, 12.42], [3.196, 2.105, 11.935], [8.256, 7.764, 12.021], [4.06, 5.91, 10.591], [6.709, 7.612, 12.496], [1.783, 2.049, 12.706], [6.573, 4.87, 8.552], [2.074, 9.091, 7.638], [7.284, 1.007, 12.888], [5.812, 0.88, 10.8], [9.852, 1.311, 12.657], [1.332, 4.839, 18.943], [8.63, 0.343, 12.222], [6.244, 4.941, 6.945], [4.938, 7.596, 6.987], [1.471, 7.997, 8.633], [6.199, 8.6, 7.26], [1.042, 6.544, 6.108], [1.518, 5.007, 5.825], [0.704, 3.779, 6.544], [10.058, 8.013, 22.312], [2.587, 3.716, 20.932], [6.459, 5.68, 24.688], [9.959, 3.158, 24.498], [8.137, 0.214, 21.268], [8.209, 4.565, 24.98], [8.204, 8.444, 26.434], [8.07, 9.518, 22.876], [6.459, 3.156, 24.496], [8.232, 4.305, 22.863], [2.958, 5.68, 24.689], [1.329, 6.919, 22.54], [4.708, 4.566, 24.98], [1.207, -0.682, 24.966], [8.212, 6.005, 26.5], [9.725, 9.408, 20.908], [9.958, 0.437, 24.68], [0.361, 3.214, 16.97], [5.114, 1.287, 16.604], [7.061, 3.895, 20.75], [4.756, 1.869, 22.437], [4.706, 8.445, 26.438], [4.708, 6.005, 26.503], [10.106, 6.616, 20.805], [6.456, 8.408, 24.484], [4.707, 3.191, 26.449], [9.959, 5.683, 24.678], [4.706, 0.75, 26.494], [9.959, 8.411, 24.482], [6.459, 7.155, 26.07], [6.535, 2.862, 22.439], [4.772, 9.63, 22.816], [2.958, 8.406, 24.484], [8.429, 5.454, 21.063], [9.868, 2.816, 22.416], [0.986, 1.618, 22.596], [1.445, 9.608, 19.32], [1.207, 4.566, 24.979], [9.959, 7.153, 26.065], [1.209, 3.192, 26.451], [1.208, 0.749, 26.497], [4.516, 2.086, 19.347], [2.958, 7.154, 26.071], [2.957, 0.432, 24.678], [8.156, 7.006, 22.378], [4.729, 0.294, 20.986], [9.958, 1.899, 26.078], [6.458, 1.898, 26.076], [2.834, 0.833, 21.14], [0.87, 0.255, 20.928], [8.207, 3.191, 26.452], [2.679, 0.301, 17.118], [2.956, 3.156, 24.495], [7.286, 6.032, 16.355], [2.174, 5.838, 13.578], [4.706, -0.684, 24.964], [1.203, 6.004, 26.5], [6.458, 0.433, 24.682], [5.292, 8.332, 19.14], [2.776, 2.543, 22.41], [8.208, 0.749, 26.498], [3.063, 8.056, 22.359], [3.928, 8.768, 20.637], [6.057, 6.744, 20.693], [1.116, 4.206, 22.906], [1.207, 8.444, 26.436], [1.253, 5.277, 21.176], [8.208, -0.681, 24.965], [8.252, 5.558, 18.941], [4.699, 4.997, 13.033], [6.41, 8.119, 22.396], [2.958, 1.898, 26.074], [3.031, 2.933, 17.526], [4.803, 8.459, 16.984], [1.271, 9.436, 22.571], [4.896, 4.598, 19.893], [7.219, 8.069, 18.296], [2.08, 8.006, 16.96], [10.553, -0.504, 17.047], [4.718, 5.6, 21.272], [3.68, 6.08, 13.966], [4.75, 6.995, 22.8], [5.945, 3.118, 19.491], [4.098, 1.119, 17.775], [8.123, 1.665, 22.759], [9.979, 4.136, 20.911], [1.464, 3.25, 18.223], [3.158, 6.288, 21.042], [3.654, 7.266, 17.007], [4.52, 1.801, 12.86], [4.156, 7.64, 13.327], [9.643, 7.182, 17.108], [1.123, 1.93, 19.266], [1.471, 9.591, 17.616], [4.949, 4.46, 22.629], [6.55, 1.494, 20.657], [4.026, 6.768, 18.577], [4.812, -0.216, 18.847], [8.129, 6.709, 17.63], [9.68, 1.425, 20.82], [6.521, 9.368, 20.717], [6.641, 3.267, 18.098]]}, "run_times": ["melt and quench of 2 cells with the learned potential PET-MAD, 64 runs (174 atoms): 2,580 to 5,944 s each on 4 vCPUs (AMD EPYC, Intel Xeon).", "r²SCAN relaxation, 127 runs (174 atoms): 127 to 1,290 s each on 16 vCPUs (AMD EPYC, Intel Xeon).", "HSE06 single point, 4 runs (174 atoms): 1,443 to 2,003 s each on 16 vCPUs (Intel Xeon)."]}